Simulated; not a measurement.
{"formula": "Sr3Sc(BO3)3", "space_group": "R-3", "property": "vacancy", "of": {"defect": "B vacancy", "charge": 0}, "method": {"name": "r²SCAN supercell, relaxed in a fixed cell", "program": "dft", "known_error": "In 25 pure metals the vacancy's energy was 0.3 eV from the measured one on average and up to 1.1 eV off, and five vacancies other than O's in compounds with a gap were 0.2 to 1.1 eV too low; no alloy or metallic compound was checked, and of magnetic compounds only two oxides, whose O vacancies were 0.3 and 0.9 eV too high."}, "notes": ["It is in a supercell of 128 atoms that repeats every 12.1 Å.", "In the compound the chemical potential of B is at most its element's, and wherever it is lower, the vacancy costs less by as much.", "Only the neutral defect was calculated, though in a crystal with a gap a charged one may cost less.", "The remaining notes are on the crystal's structure and ground state.", "The gap in r²SCAN is typically 20 to 30% too narrow, by our tests."], "caution": "Some of these results are doubtful; see the notes after them.", "values": {"formation_energy_with_its_atom_put_in_its_element_eV": 9.25, "the_same_with_no_atom_moved_eV": 10.78, "element_as": "α-rhombohedral B (space group R-3m)", "change_of_net_moment_muB": 1.0}, "structure": {"cell": {"a": 12.119, "c": 9.193}, "sites": [["Sr", "18f", 0.0404, 0.4709, 0.3088], ["Sc", "3a", 0, 0, 0], ["Sc", "3b", 0, 0, 0.5], ["B", "18f", 0.0569, 0.1931, 0.2333], ["O", "18f", 0.006, 0.2646, 0.1857], ["O", "18f", 0.0338, 0.8788, 0.1394], ["O", "18f", 0.0526, 0.1645, 0.3799]], "relaxed_in": "r²SCAN", "starting_structure": "a measured one from the Crystallography Open Database"}, "ground_state": {"method": "r²SCAN", "program": "dft", "energy_above_hull_meV_per_atom": 0, "magnetic_order": "none"}, "notes_on_the_results": {"notes": ["Relaxing moves the nearest atoms: 3 O by between 0.27 Å inwards and 0.22 Å outwards. That counts only the distance from the site, and the whole move is up to 0.71 Å. The distances that shorten by 0.4 Å or more, to under 3.6 Å, are 1 O–O from 2.40 to 1.34 Å, 1 O–Sc from 3.60 to 3.06 Å, 1 O–Sr from 4.02 to 3.57 Å and 1 O–O from 3.37 to 2.93 Å.", "The crystal's gap in r²SCAN is 5.30 eV, and the vacancy leaves 2.0 electrons in it, about 0.4 eV above the valence band, and 1.0 empty states in it, about 1.5 eV above the valence band. Further empty levels lie down to about 0.3 eV under the conduction band, and further filled levels lie up to about 0.2 eV above the valence band.", "Many real oxides, nitrides and halides trap a hole on one or two anions beside a cation's vacancy, and a functional without exact exchange tends to spread it. So such a vacancy's empty levels may lie much deeper in the gap, and nothing here shows that it is a shallow acceptor.", "A learned potential (PET-OMat) gave DFT its first guess. It also pushed the atoms around this vacancy to look for other minima, and the lowest that it reached in that way led DFT to the same energy as another starting structure. DFT also started from the undistorted crystal, and that gave the form that counts. Six further starting structures for DFT had a new bond between two of the vacancy's anions, or one anion moved into the empty site. Those gave no clearly lower form. Also relaxed: the same site from its first guess, 0.03 eV higher (its largest move is O's 0.88 Å, its shortest new contact is O–O at 1.35 Å and its highest filled level lies about 0.5 eV above the valence band); the same site from a starting structure with bonded anions, 0.25 eV higher (its largest move is O's 0.65 Å, its shortest new contact is O–O at 1.48 Å and its highest filled level lies about 0.5 eV above the valence band)."]}, "run_times": {"this_property": ["The learned potential PET-OMat, relaxations of a supercell with a vacancy (127 atoms, 1 defect position): 2.2 min on 16 vCPUs (AMD EPYC).", "r²SCAN relaxation in a fixed cell, 19 runs (4 k-points): from 30 s (128 atoms, 6 steps) to 2.8 min (127 atoms, spin-polarised, 14 steps) on 16 vCPUs (AMD EPYC), summing to 30 min.", "r²SCAN single point, 21 runs: from 7 s (32 atoms, 4×4×4 k-mesh) to 3.2 min (127 atoms, 16 k-points, spin-polarised) on 16 vCPUs (AMD EPYC), summing to 20 min.", "r²SCAN single point (32 atoms, 16 k-points): 10 s on 4 vCPUs (AMD EPYC).", "Together these used 14 vCPU-hours.", "Its runs, timed or not, include those on the perfect crystal, but not any shared ones behind its element's energy."]}}